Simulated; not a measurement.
{"formula": "La2Rh3PdSb4", "space_group": "P-4m2", "property": "relaxed structure and formation energy", "method": {"name": "r²SCAN", "program": "dft", "known_error": "On compounds other than oxides and halides in our tests, it missed measured formation enthalpies by 0.06 eV per atom and volumes by 1.6% on average. Its competing phases and elements may have used any of our builds. Put on one zero, their energies agreed within 0.13 meV per atom in nine of ten, but about one magnetic run in fifty ended in another state."}, "notes": ["A learned potential took the relaxation's first steps, and DFT finished it. No distortion of lower symmetry was looked for, except any that an order of spins or orbitals brings, so the crystal may be unstable against one.", "The values with spin–orbit coupling rest on a further run, with no atom moved. All the others leave it out.", "The hull is built from a list of measured and predicted phases of these elements, in the same method. Most of those were relaxed by a learned potential and then loosely by DFT, which in a few left the potential's cell as it was.", "In our tests the cohesive energies of 22 transition metals missed by 0.4 eV per atom on average, and a compound carries its elements' errors in proportion.", "The states at the Fermi level are averaged over about 0.1 eV.", "A label such as Rh1 counts that element's sites, in the structure's order.", "Our list of phases has no other structure of this formula, so none was compared."], "structure": {"cell": {"a": 4.622, "c": 10.321}, "sites": [["La", "2g", 0, 0.5, 0.2472], ["Rh", "1a", 0, 0, 0], ["Rh", "2g", 0, 0.5, 0.6176], ["Pd", "1b", 0.5, 0.5, 0], ["Sb", "1c", 0.5, 0.5, 0.5], ["Sb", "1d", 0, 0, 0.5], ["Sb", "2g", 0, 0.5, 0.8691]], "relaxed_in": "r²SCAN", "before_relaxation": {"source": "a calculated one from the Alexandria database", "space_group": "P-4m2", "cell": {"a": 4.628, "c": 10.429}, "sites": [["La", "2g", 0, 0.5, 0.2458], ["Rh", "1a", 0, 0, 0], ["Rh", "2g", 0, 0.5, 0.6197], ["Pd", "1b", 0.5, 0.5, 0], ["Sb", "1c", 0.5, 0.5, 0.5], ["Sb", "1d", 0, 0, 0.5], ["Sb", "2g", 0, 0.5, 0.8682]]}}, "values": {"formation_energy_eV_per_atom": -0.956, "energy_above_hull_meV_per_atom": 11, "cohesive_energy_eV_per_atom": 4.8, "band_gap_eV": 0.0, "states_at_fermi_level_per_eV_per_atom": 0.58, "unenhanced_sommerfeld_coefficient_mJ_per_K2_per_mol_of_atoms": 1.37, "density_g_per_cm3": 8.89, "volume_Å3_per_atom": 22.05, "magnetic_order": "none", "formation_energy_with_spin_orbit_eV_per_atom": -0.95, "band_gap_with_spin_orbit_eV": 0.0, "states_at_fermi_level_with_spin_orbit_per_eV_per_atom": 0.58, "dimensions_of_bonding": 3, "is_polar": false, "nearest_neighbours_Å": {"Rh–Sb": 2.6, "Pd–Sb": 2.68, "La–Rh": 3.44}, "neighbours": {"La": "6 Rh (2 at 3.44 and 4 at 3.55 Å), 2 Pd at 3.44 Å and 8 Sb (4 at 3.48 and 4 at 3.49 Å) [1 more Sb at 3.90 Å]", "Rh1": "4 Sb at 2.68 Å, 4 Pd at 3.27 Å and 4 La at 3.44 Å", "Rh2": "5 Sb (1 at 2.60 and 4 at 2.61 Å) and 4 La at 3.55 Å", "Pd": "4 Sb at 2.68 Å, 4 Rh at 3.27 Å and 4 La at 3.44 Å", "Sb1 and Sb2": "4 Rh at 2.61 Å, 4 Sb at 3.27 Å and 4 La at 3.49 Å", "Sb3": "3 Rh (1 at 2.60 and 2 at 2.68 Å), 2 Pd at 2.68 Å and 4 La at 3.48 Å [1 more La at 3.90 Å]"}, "lowest_mixture_of_other_formulas": [{"formula": "LaRh2Sb2", "space_group": "P4/nmm", "share_of_atoms": 0.5, "formation_energy_eV_per_atom": -0.944, "structure_is_by_analogy": true}, {"formula": "LaRhPdSb2", "space_group": "P4/nmm", "share_of_atoms": 0.5, "formation_energy_eV_per_atom": -0.99, "structure_is_from": "OQMD"}], "energy_above_that_mixture_meV_per_atom": 11}, "notes_on_the_results": {"notes": ["The formation energy is relative to double hcp La, fcc Rh, fcc Pd (ferromagnetic in r²SCAN, unlike the real metal; the moments lower that metal by about 10 meV per Pd atom) and rhombohedral Sb.", "The relaxed crystal is itself among the listed phases, one from Alexandria.", "No lower state came from starting with parallel or opposed spins."]}, "run_times": {"relaxation_and_ground_state": ["The learned potential PET-MAD, first guess at the structure, which DFT may not use (10 atoms): 8 s on 4 vCPUs (AMD EPYC).", "r²SCAN single point, 8 runs: from 12 s (10 atoms, 144 k-points, light settings) to 49 s (20 atoms, 72 k-points, spin-polarised, light settings) on 4 vCPUs (AMD EPYC), summing to 3.7 min.", "r²SCAN single point (20 atoms, 72 k-points, spin-polarised, light settings): 26 s on 16 vCPUs (AMD EPYC).", "r²SCAN relaxation, 2 runs (10 atoms, 5 steps): 12 s (192 k-points) and 16 s (384 k-points) on 16 vCPUs (AMD EPYC).", "r²SCAN single point with band energies (10 atoms, 196 k-points, bands at 121 k-points): 14 s on 16 vCPUs (AMD EPYC).", "r²SCAN single point with density of states (10 atoms, 147 k-points, 1,176-point k-mesh for the density of states): 15 s on 16 vCPUs (AMD EPYC).", "r²SCAN+SOC single point with density of states (10 atoms, 147 k-points, 1,176-point k-mesh for the density of states): 39 s on 16 vCPUs (AMD EPYC).", "Together these used 48 vCPU-minutes."]}}